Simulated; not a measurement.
{"formula": "FeWO4", "space_group": "P2/c", "property": "relaxed structure and ground state", "method": {"name": "rVV10", "program": "VASP 6.6.1", "in_general": "The crystal is relaxed with density functional theory in VASP, a plane-wave PAW code, using rVV10, a nonlocal van der Waals functional, with spin. DFT starts from a learned potential's guess (PET-MAD or PET-OMat) where that lies near the starting structure, and from the starting structure too where the guess goes far. A few collinear magnetic orders are tried wherever a moment survives, and the relaxation keeps the starting symmetry unless such an order lowers it. All this is at 0 K, for perfectly ordered crystals, without zero-point energy, spin–orbit coupling or a Hubbard U. VASP gives the energies, forces and stresses, and our own optimiser moves the atoms and the cell, with the stress corrected for the finite cutoff.", "caveats": ["This functional's exchange is a GGA's, which makes a magnetic insulator's gap far too narrow, or closes it. In our test rev-vdW-DF2 gave NiCl₂ 1.0 eV, where HSE06 gave 4.2.", "The ground state's runs didn't search the filling of the open d or f shell, so a state of lower energy, perhaps with a gap, may have been missed."]}, "notes": ["This functional's exchange is a GGA's, which makes a magnetic insulator's gap far too narrow, or closes it. In our test rev-vdW-DF2 gave NiCl₂ 1.0 eV, where HSE06 gave 4.2."], "structure": {"cell": {"a": 4.707, "b": 5.749, "c": 5.008, "beta": 89.26}, "sites": [["Fe", "2e", 0, 0.1541, 0.25], ["W", "2f", 0.5, 0.6759, 0.25], ["O", "4g", 0.2431, 0.1254, 0.6006], ["O", "4g", 0.2791, 0.3886, 0.0724]], "relaxed_in": "rVV10", "starting_structure": "a measured one from the Crystallography Open Database", "before_relaxation": {"space_group": "P2/c", "cell": {"a": 4.73, "b": 5.703, "c": 4.952, "beta": 90}, "sites": [["Fe", "2e", 0, 0.1744, 0.25], ["W", "2f", 0.5, 0.6799, 0.25], ["O", "4g", 0.2462, 0.1256, 0.6096], ["O", "4g", 0.2841, 0.395, 0.066]]}}, "values": {"volume_Å3_per_atom": 11.29, "density_g_per_cm3": 7.44, "formation_energy_eV_per_atom": -1.967, "band_gap_eV": 0.08, "least_direct_gap_eV": 0.08, "magnetic_order": "antiferromagnetic", "net_spin_moment_μB_per_formula_unit": 0.0, "largest_atomic_spin_moment_μB": 3.27}, "measured": ["Measured at an unlisted temperature: a = 4.730 Å, b = 5.703 Å, c = 4.952 Å and β = 90.00° (Zeitschrift für Kristallographie 124, 192, 1967; COD 9008124). The relaxed volume is 1.4% larger. In the measured cell, the relaxed fractional coordinates put every atom within 0.12 Å of its measured place."], "notes_on_the_results": {"notes": ["Relaxed FeWO₄: space group P2/c, 12 atoms in the primitive cell, 11.29 Å³ per atom, 7.44 g/cm³", "Neighbours: Fe has 6 O (2 at 2.07, 2 at 2.10 and 2 at 2.11 Å) [FeO₆ octahedron, angles 80 to 99°]. W has 6 O (2 at 1.83, 2 at 1.94 and 2 at 2.15 Å) [WO₆ octahedron, uneven bonds, angles 76 to 103°]. O1 has 1 W at 1.83 Å and 2 Fe at 2.10 and 2.11 Å. O2 has 2 W at 1.94 and 2.15 Å and 1 Fe at 2.07 Å. The shortest Fe–Fe distance is 3.07 Å, W–W 3.22 Å and Fe–W 3.55 Å.", "Formation energy: −1.967 eV per atom, from ferromagnetic bcc Fe (space group Im-3m), bcc W (space group Im-3m) and O₂ molecules.", "Magnetism: antiferromagnetic, with no net moment. Spins are parallel out to 3.07 Å, and opposed in half of the Fe–Fe pairs at 4.70 Å and in none at 5.01 Å. The spins form alternating (100) layers, 4.7 Å apart. The moments within atomic spheres, whose radii are about 0.4 of each atom's shortest bond and so grow with it, are Fe ±3.27, O1 ±0.05 μB.", "This is the lowest state found from 13 collinear starts. On the structure relaxed from parallel spins, rougher runs with fewer k-points give the states these energies in meV per Fe, by the share of Fe–Fe pairs that are opposed: this order (none at 3.10 Å, none at 4.66 Å and all at 4.70 Å), −19.2; none at 3.10 Å, all at 4.66 Å and all at 4.70 Å, −12.1; none at 3.10 Å, all at 4.66 Å and none at 4.70 Å, −7.1; parallel, 0; all at 3.10 Å, all at 4.66 Å and none at 4.70 Å, +34. With each relaxed and with the full k-points, this state lies 21 meV per Fe below parallel spins. The list leaves out further states, from +9.6 up.", "Band gap (rVV10): 0.08 eV, direct. That is in the zone of the magnetic cell, which is twice as large as the crystal's primitive cell and folds its bands."]}, "run_times": {"this_calculation": ["VASP, rVV10 single point, 9 runs (12 atoms): from 1.9 min (36 k-points, spin-polarised, light settings) to 9.4 min (360 k-points, spin-polarised) on 16 vCPUs, summing to 31 min.", "VASP, rVV10 single point, 11 runs (24 atoms, spin-polarised): from 3.6 min (54 k-points, light settings) to 12 min (180 k-points) on 32 vCPUs, summing to 64 min.", "The learned potential PET-OMat, finite-difference Hessian to precondition DFT's relaxation, 4 runs: from 8 s to 9 s (both of those: 12 atoms) on 4 vCPUs (AMD EPYC), summing to 33 s.", "VASP, rVV10 relaxation, 3 runs (12 atoms): from 7.0 min (160 k-points, 3 steps) to 21 min (150 k-points, spin-polarised, 5 steps) on 16 vCPUs (AMD EPYC), summing to 47 min.", "VASP, rVV10 relaxation (24 atoms, 72 k-points, spin-polarised, 4 steps): 22 min on 32 vCPUs (Intel Xeon).", "VASP, rVV10 single point with band energies (24 atoms, 180 k-points, bands at 230 k-points, spin-polarised): 39 min on 32 vCPUs (AMD EPYC).", "Together these used 87 vCPU-hours."]}}